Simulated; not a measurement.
{"formula": "Mg2ZnP2", "space_group": "P3m1", "property": "spontaneous polarisation and its reversal", "method": {"name": "r²SCAN, with a search for a non-polar structure from which the Berry phase could be followed, at 0 K", "program": "The DFT code, with our own scripts for that search", "known_error": "In our tests on eight crystals a second program repeated the reference's energy within about 4 meV per atom, but those references all had sound paths to their crystals, and lay less than 200 meV per atom above them."}, "notes": ["The reference was relaxed with its symmetry held, and is given with its own axes, origin and order of sites.", "The search went on to far references, which take a large shear, or a shift of over 1.2 Å for some atom or 0.56 Å as a root mean square.", "Of two far references that were found, DFT was given only the one that a learned potential, PET-OMat, chose after relaxing each itself. No value here is the potential's.", "References were sought only in the crystal's primitive cell. An antipolar order that needs a larger cell wasn't tried, and could lie far lower, even below the crystal.", "The remaining notes are on the crystal's structure and ground state.", "The gap in r²SCAN is typically 20 to 30% too narrow, by our tests."], "caution": "Some of these results are doubtful; see the notes after them.", "values": {"spontaneous_polarisation_μC_per_cm2": null, "switching_barrier_upper_bound_meV_per_atom": null, "polar_well_depth_upper_bound_meV_per_atom": null, "ideal_switching_field_upper_bound_MV_per_cm": null, "reference_energy_above_the_crystal_meV_per_atom": 241, "reference_structure": {"space_group": "C2/m", "cell": {"a": 6.727, "b": 4.356, "c": 7.27, "beta": 98.85}, "sites": [["Mg", "4i", 0.3654, 0, 0.6562], ["Zn", "2a", 0, 0, 0], ["P", "2b", 0, 0.5, 0], ["P", "2c", 0, 0, 0.5]]}}, "structure": {"cell": {"a": 4.015, "c": 6.551}, "sites": [["Mg", "1a", 0, 0, 0], ["Mg", "1b", "1/3", "2/3", 0.3596], ["Zn", "1c", "2/3", "1/3", 0.7272], ["P", "1a", 0, 0, 0.6099], ["P", "1c", "2/3", "1/3", 0.1335]], "relaxed_in": "r²SCAN", "starting_structure": "a calculated one from the Materials Project"}, "ground_state": {"method": "r²SCAN", "program": "dft", "energy_above_hull_meV_per_atom": 15, "magnetic_order": "none"}, "notes_on_the_results": {"notes": ["No polarisation or barrier is given. The reference is a non-polar structure halfway to the reversed crystal, but it has no gap, or one under 0.15 eV, in r²SCAN (whose gaps are usually too narrow). Each atom is taken straight to a nearby place of its kind in the reversed copy, so routes on which a group turns far, and most on which layers slide, aren't tried.", "With no path to it, a reference this high says little of how firmly the crystal is polar, and no depth is given for the polar well.", "A far one, in space group P-6m2, lies 460 meV per atom above the crystal. It gives no polarisation, since it has no gap, or one under 0.15 eV, in r²SCAN (whose gaps are usually too narrow)."]}, "run_times": {"this_property": ["r²SCAN relaxation, 3 runs (5 atoms): from 9 s (8×8×8 k-mesh, 4 steps) to 13 s (144 k-points, 10 steps) on 4 vCPUs (Intel Xeon), summing to 32 s.", "r²SCAN relaxation (5 atoms, 405 k-points, 3 steps): 16 s on 16 vCPUs (Intel Xeon).", "r²SCAN single point, 2 runs (5 atoms): 16 s (864 k-points) and 20 s (1,210 k-points) on 4 vCPUs (Intel Xeon).", "The learned potential PET-OMat, screening of polarisation-switching paths (5 atoms, 2 paths): 11 s on 4 vCPUs (Intel Xeon).", "Together these used 9.5 vCPU-minutes."]}}